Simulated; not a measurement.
{"formula": "Sr3Cu2Zn2As4", "space_group": "P-3m1", "property": "lattice thermal conductivity", "of": {"temperature_K": 600}, "method": {"name": "the phonons' Boltzmann equation with three-phonon, four-phonon and isotope scattering but none by electrons, and wave-like tunnelling between branches, on forces from r²SCAN", "program": "The DFT code, phono3py 4.13 and FourPhonon 1.3, with our own scripts for the force constants", "known_error": "In our tests near 300 K, some in PBEsol, crystals that were too anharmonic for this method or had imaginary modes came out at 0.3 to 4 times the measured value."}, "notes": ["The crystal is taken as perfectly ordered, and any mixing of its elements on one kind of site, as in a solid solution, would usually lower the conductivity, and greatly if their masses differ widely.", "In r²SCAN the crystal has no gap, or one of under 0.1 eV. Heat that electrons carry, which is most of a good metal's, is left out, and so is their scattering of phonons. In our test, InAs, InSb and black phosphorus, whose calculated gaps are under 0.1 eV, came within 13% of their measured conductivities. Cu, TiC and θ-TaN came within 15% of the lattice's part in published calculations that have that scattering, but W was 4 times as high. Al was about 2 to 3.5 times as high as published even without it. TiN, HfN, TaC and NbC, which were checked for their high values, were 4 to 9 times as high as published lattice parts.", "An element's sites are numbered in the order in which the structure lists them.", "The supercells' electrons are smeared by 0.2 eV, which weakens any anomaly that comes from the Fermi surface.", "Wavevectors q are in the reciprocal axes of the conventional cell."], "caution": "Some of these results are doubtful; see the notes after them.", "values": {"conductivity_W_per_m_K": null}, "structure": {"cell": {"a": 4.236, "c": 15.816}, "sites": [["Sr", "1a", 0, 0, 0], ["Sr", "2c", 0, 0, 0.271], ["Cu", "2d", "1/3", "2/3", 0.1364], ["Zn", "2d", "1/3", "2/3", 0.5593], ["As", "2d", "1/3", "2/3", 0.3957], ["As", "2d", "1/3", "2/3", 0.8645]], "relaxed_in": "r²SCAN", "starting_structure": "a calculated one from the Open Quantum Materials Database"}, "ground_state": {"method": "r²SCAN", "program": "dft", "energy_above_hull_meV_per_atom": 0, "magnetic_order": "none"}, "notes_on_the_results": {"notes": ["The conductivity isn't settled, since in displacements as large as thermal motion's at 600 K the cubic forces are 31.4% of the harmonic ones, and we trust force constants of the lattice at rest only up to 30%. Its phonons' widths are on average 3.8% of their frequencies. The fitted force constants give no imaginary phonon.", "The solution itself came to 2.06 W/(m K), as a mean over directions. That and the figures below may be far off, and count as no values. In our tests, crystals that were too anharmonic mostly came out at 0.4 to 0.9 times their measured conductivities, but CuI at 4 times. The force constants were fitted to the forces in 92 randomly displaced supercells, without the long-range forces of Born charges, which need a gap.", "By direction, the solution came to 2.49 W/(m K) in the plane of a and b, and 1.19 along c.", "The heat capacity is 1.84 MJ/(m³ K). In displacements as large as classical thermal motion's, the cubic forces are 31% of the harmonic ones. The strongest bonds set that figure, which says little of a loosely held atom. Over all the modes, most of which carry little heat, the phonons' widths are on average 3.8% of their frequencies. Four-phonon collisions make 12% of the scattering of those that carry the heat.", "Half of the heat is carried by phonons below 53 cm⁻¹, and nine tenths below 118, in a spectrum that reaches 223. Half is carried by free paths of over 16 nm, in modes that hold 1.3% of the heat capacity. Half is carried by phonons that are faster than 2.3 km/s, and half by those that live longer than 6.7 ps. These medians follow whichever modes still carry the heat, so more scattering can raise them. Those figures are of the mean over directions. In the worst one, half of the heat is carried by modes that hold 0.22% of the heat capacity, and the carriers' velocities have a median component that way of 1.8 km/s, and their lifetimes a median of 13 ps. In the best, those are 1.1%, 1.7 km/s and 5.6 ps.", "By frequency, in steps of 20 cm⁻¹ from zero, the shares of the heat are 6, 30, 23, 17, 10, 5, 4 and 4%, with 2% above 160. By branch, counted from the lowest at each wavevector, the first 6 carry 18, 18, 19, 10, 10 and 3%, and the other 27 together 22%.", "These are the 8 modes with the largest shares of the heat on this mesh of 675 wavevectors, each with its number of equivalent wavevectors, its frequency, speed and lifetime, and their joint share: branch 3 at q = (1/15, 0, 0), ×6, 30 cm⁻¹, 4.8 km/s, 23 ps, 6.9%; branch 2 at q = (1/15, 0, 0), ×6, 18 cm⁻¹, 2.9 km/s, 28 ps, 3.0%; branch 5 at q = (1/15, 1/15, 1/3), ×12, 56 cm⁻¹, 4.2 km/s, 7.7 ps, 2.8%; branch 3 at q = (0, 0, 1/3), ×2, 29 cm⁻¹, 4.1 km/s, 26 ps, 2.7%; branch 2 at q = (0, 1/15, 1/3), ×6, 25 cm⁻¹, 2.6 km/s, 28 ps, 2.5%; branch 4 at q = (1/15, 0, 1/3), ×6, 39 cm⁻¹, 3.6 km/s, 14 ps, 2.5%; branch 1 at q = (1/15, 0, 1/3), ×6, 25 cm⁻¹, 2.6 km/s, 27 ps, 2.4%; branch 1 at q = (1/15, 0, 0), ×6, 15 cm⁻¹, 2.5 km/s, 21 ps, 1.8%. The modes nearest Γ also stand for the longer waves that the mesh misses, so their shares, and those of the lowest frequencies, depend on the mesh.", "It would be 14% higher without four-phonon scattering, the same with one isotope of each element, and 1% lower by relaxation times, which treat every collision as resisting the flow. Tunnelling between modes gives 9% of it, or 0.18 W/(m K), which is left out of the shares of the heat above. Our own correction for the longest sound waves, which phono3py's mesh samples poorly, gives 11% of the conductivity. In grains of 100 nm, whose walls scatter every phonon, it is 1.66 W/(m K), or 81% as much. That includes 0.18 W/(m K) of tunnelling, which was calculated again with the walls' scattering added to the modes' widths. Of the heat in those grains, tunnelling aside, half is carried below 60 cm⁻¹ and nine tenths below 127, and the lowest three branches carry 48%. With tunnelling, the conductivity within such a grain is 2.06 W/(m K) along a, 2.06 along b and 0.87 along c. Tunnelling isn't calculated again for the mean values without four-phonon scattering and with one isotope of each element, but is held at 0.18 W/(m K).", "By the fitted force constants, the lowest optical mode at Γ is 42 cm⁻¹, moving the atoms mostly perpendicular to c, with 40% of its kinetic energy on As (30% on As1), 28% on Sr (28% on Sr2) and 23% on Zn; and the lowest mode of the waves that double the cell, at A, is 22 cm⁻¹, moving the atoms mostly perpendicular to c, with 36% of its kinetic energy on Sr (20% on Sr2 and 16% on Sr1), 35% on As (25% on As2 and 11% on As1) and 21% on Cu. Under 40 cm⁻¹ the fit can be off by tens of cm⁻¹, and can hide a weak instability. A mode can be low because its atoms are heavy, so these shares needn't show which atom is held most loosely.", "A separate calculation of its harmonic spectrum, by frozen waves, found no imaginary mode at its own wavevectors.", "The remaining notes are on the crystal's structure and ground state.", "The ground state's bands, in r²SCAN, touch or overlap only slightly, and that functional can close a real gap."]}, "run_times": {"this_property": ["Drawing of randomly displaced supercells: 1 s on 4 vCPUs (AMD EPYC).", "r²SCAN single point, 96 runs: from 20 s (33 atoms, 32 k-points) to 1.8 min (55 atoms, 48 k-points) on 16 vCPUs, summing to 68 min.", "phono3py and FourPhonon, phonon Boltzmann transport with three-phonon scattering and randomly sampled four-phonon processes, after a fit of force constants to given forces (11 atoms, 675 three-phonon q-points): 1.9 min on 16 vCPUs (Intel Xeon).", "Together these used 19 vCPU-hours."]}}